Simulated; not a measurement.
{"material": "amorphous Ti₄₆Ge₃₃Ta₂₁ oxide", "family": "optical oxide films and glasses", "design": {"base": "Ti", "second": "Ge", "second_percent": 33, "third": "Ta", "third_percent": 21, "fourth": null, "fourth_percent": 0}, "nominal_atomic_percent": {"Ge": 10.63, "O": 67.79, "Ta": 6.76, "Ti": 14.81}, "method": "One cell of this glass, which learned potentials quenched from the melt and DFT then relaxed. One cell's values scatter about the glass's. Springs kept the hot anions from pairing. So fast a quench leaves more disorder than a real glass has, and the composition may really crystallise or unmix. VASP then calculated the cells in r²SCAN+rVV10 at one k-point, without spin. A cell counts as relaxed if no force is over 0.15 eV/Å. A learned potential proposes how the ions follow a strain or a field, and directions in which it slides are pinned. That can leave one cell's modulus a fifth too high. The moduli are Voigt's averages, an upper bound. Neighbours are counted within 1.32 times the cation's usual distance to its three nearest anions, and their means are over the cations. The mean bond length averages each kind of bond's median. The formation energy is from the elements' crystals and molecules, whose runs had their own cutoff and k-meshes, with no correction. The electrons' responses are plain r²SCAN's. The spectrum is of independent electrons on a finer mesh, with the empty bands raised by HSE06's shift. Tauc's line is fitted where α is 30,000 to 200,000 per cm, and no gap is given where it ends well below the cells' lowest transitions. The index is at 633 nm, from ε∞ in a finite field, with that spectrum's dispersion.", "check_against_measurements": {"summary": "Against measurements on dense films and bulk glasses of oxides and oxynitrides, this method's mean error, and its root-mean-square error in a change, were: density 1% low and 5% (45 cases); Young's modulus 18% low and 21% (29 cases); index 1% high and 3% (34 cases); dielectric constant κ 3% low and 37% (76 cases); Tauc gap 13% low and 23% (31 cases, and 1 with no value). Over amorphous materials of all sorts, they were 1% high and 2% for 50 bond lengths, and 1% high and 13% for 53 coordination numbers. No formation energy or thermal conductivity was compared.", "properties": {"density": {"bar": "met", "least_change_taken_as_resolved": "12%"}, "Young's modulus": {"bar": "missed, with an error in a change of 21% (23% among films), against a bar of 11% and 64% for predicting no change", "least_change_taken_as_resolved": "26%"}, "refractive index": {"bar": "missed, with an error in a change of 4.1% among films, against a bar of 3.5% and 19% for predicting no change", "least_change_taken_as_resolved": "7%"}, "dielectric constant κ": {"bar": "missed, with an error in a change of 37% (45% among films), against a bar of 15% and 90% for predicting no change", "least_change_taken_as_resolved": "57%"}, "Tauc gap": {"bar": "missed, with an error in a change of 23%, against a bar of 9% and 39% for predicting no change", "least_change_taken_as_resolved": "26%"}, "mean bond length": {"bar": "missed, with an error in a change of 2.7% among films, against a bar of 2% and 22% for predicting no change", "least_change_taken_as_resolved": "4%"}, "mean coordination number": {"bar": "missed, with an error in a change of 13% (15% among films), against a bar of 10% and 69% for predicting no change", "least_change_taken_as_resolved": "17%"}}}, "atoms_in_the_cell": {"Ge": 11, "O": 67, "Ta": 6, "Ti": 15}, "density_g_per_cm3": 4.63, "youngs_modulus_gpa": 82.143, "mean_coordination": 4.969, "mean_bond_length_angstrom": 1.887, "formation_energy_ev_per_atom": -2.687, "static_dielectric_constant": 15.49, "refractive_index": 2.045, "tauc_gap_ev": 4.603, "bulk_modulus_gpa": 51.4, "shear_modulus_gpa": 33.293, "electronic_dielectric_constant": 4.007, "hse06_gap_between_levels_at_gamma_ev": 4.534, "failures": [], "structure_from_the_learned_potential": {"cubic_cell_side_angstrom": 10.967, "positions_angstrom": {"Ge": [[2.736, 1.743, 3.314], [9.083, 4.51, 8.923], [7.167, 10.32, 5.267], [6.613, 5.361, 8.704], [5.373, 6.433, 6.032], [5.271, 7.06, 0.375], [2.317, 7.069, 8.621], [2.746, 7.376, 2.272], [6.734, 6.381, 2.986], [0.091, 7.619, 10.764], [8.007, 10.404, 8.38]], "O": [[3.433, 8.446, 8.623], [8.457, 6.157, 3.065], [0.98, 0.331, 1.013], [3.733, 6.637, 1.024], [7.243, 9.752, 6.939], [1.602, 6.882, 10.21], [10.902, 1.352, 9.383], [9.317, 5.44, 5.594], [8.209, 6.035, 8.518], [6.493, 7.446, 1.588], [2.586, 9.569, 6.328], [3.577, 0.797, 2.09], [8.154, 3.089, 6.281], [1.145, 9.598, 8.756], [10.792, 4.182, 1.96], [10.07, 6.788, 0.95], [10.817, 9.365, 0.07], [1.878, 3.306, 8.213], [4.935, 2.837, 1.155], [5.139, 2.595, 7.658], [7.677, 1.122, 8.55], [9.702, 9.967, 2.449], [5.107, 8.593, 10.515], [2.197, 6.063, 3.242], [2.012, 2.625, 0.738], [3.282, 3.402, 3.488], [5.671, 5.08, 7.216], [5.626, 7.661, 7.23], [5.576, 10.013, 4.617], [9.669, 10.05, 8.509], [1.85, 0.777, 7.221], [6.62, 6.705, 4.786], [3.353, 5.685, 8.358], [8.47, 0.3, 4.304], [3.91, 3.101, 9.772], [2.564, 0.431, 9.85], [7.703, 4.247, 1.346], [6.39, 3.429, 4.189], [0.867, 10.169, 3.759], [7.386, 3.722, 8.887], [6.71, 1.118, 5.86], [10.873, 1.993, 6.169], [10.372, 7.845, 4.205], [5.722, 5.87, 10.109], [6.961, 9.488, 9.454], [10.181, 7.505, 9.232], [3.342, 3.819, 6.107], [5.571, 10.032, 1.958], [1.149, 7.306, 7.349], [1.388, 8.203, 1.559], [5.503, 5.221, 2.622], [0.872, 4.441, 5.135], [9.275, 7.741, 6.642], [5.095, 0.552, 10.686], [7.199, 1.742, 2.643], [8.156, 8.894, 4.61], [9.722, 1.661, 1.394], [10.824, 9.922, 6.051], [3.535, 8.653, 3.178], [3.867, 6.205, 5.25], [7.796, 10.852, 0.61], [1.004, 1.96, 3.269], [9.715, 4.511, 10.511], [3.107, 0.556, 4.558], [9.326, 2.996, 4.08], [4.67, 10.49, 8.023], [10.205, 3.807, 7.789]], "Ta": [[3.635, 1.819, 0.079], [3.656, 3.846, 7.954], [10.575, 8.478, 7.674], [2.628, 4.789, 4.607], [6.282, 3.46, 2.238], [10.058, 3.713, 5.636]], "Ti": [[8.889, 7.057, 4.883], [6.868, 2.252, 7.412], [7.683, 2.223, 4.592], [8.553, 0.536, 2.073], [6.128, 10.198, 0.241], [2.817, 10.328, 8.116], [0.58, 2.137, 7.855], [0.697, 10.857, 10.103], [1.586, 10.733, 5.571], [0.403, 2.469, 1.638], [0.51, 9.837, 1.934], [9.977, 9.607, 4.37], [9.439, 5.124, 1.293], [5.327, 8.921, 8.5], [4.395, 10.233, 3.281]]}}, "structure_relaxed_by_dft": {"cubic_cell_side_angstrom": 10.964, "positions_angstrom": {"Ge": [[2.732, 1.733, 3.289], [9.081, 4.505, 8.944], [7.173, 10.33, 5.255], [6.612, 5.371, 8.707], [5.365, 6.42, 6.05], [5.271, 7.054, 0.388], [2.31, 7.055, 8.62], [2.736, 7.361, 2.272], [6.725, 6.382, 3.006], [0.091, 7.606, 10.77], [8.007, 10.402, 8.373]], "O": [[3.425, 8.441, 8.637], [8.453, 6.145, 3.076], [0.955, 0.348, 0.998], [3.722, 6.632, 1.02], [7.268, 9.753, 6.919], [1.601, 6.858, 10.212], [10.895, 1.358, 9.379], [9.321, 5.457, 5.602], [8.216, 6.043, 8.535], [6.499, 7.446, 1.6], [2.615, 9.547, 6.32], [3.555, 0.773, 2.056], [8.147, 3.112, 6.286], [1.15, 9.595, 8.743], [10.798, 4.204, 1.991], [10.044, 6.787, 0.957], [10.817, 9.362, 0.063], [1.878, 3.293, 8.183], [4.912, 2.83, 1.16], [5.128, 2.567, 7.662], [7.692, 1.13, 8.538], [9.709, 9.99, 2.446], [5.107, 8.598, 10.534], [2.187, 6.048, 3.241], [2.003, 2.621, 0.745], [3.294, 3.39, 3.472], [5.677, 5.048, 7.214], [5.655, 7.617, 7.282], [5.576, 10.004, 4.62], [9.676, 10.053, 8.505], [1.853, 0.764, 7.195], [6.618, 6.709, 4.804], [3.354, 5.682, 8.335], [8.478, 0.306, 4.293], [3.9, 3.107, 9.769], [2.558, 0.431, 9.84], [7.688, 4.25, 1.349], [6.399, 3.457, 4.193], [0.888, 10.155, 3.745], [7.38, 3.723, 8.891], [6.711, 1.131, 5.855], [10.825, 1.983, 6.182], [10.373, 7.85, 4.184], [5.715, 5.861, 10.119], [6.949, 9.494, 9.446], [10.188, 7.501, 9.226], [3.366, 3.801, 6.087], [5.579, 10.049, 1.962], [1.157, 7.31, 7.33], [1.374, 8.191, 1.555], [5.481, 5.229, 2.63], [0.881, 4.412, 5.147], [9.256, 7.763, 6.634], [5.102, 0.555, 10.663], [7.174, 1.742, 2.651], [8.159, 8.89, 4.578], [9.695, 1.695, 1.408], [10.843, 9.914, 6.034], [3.535, 8.646, 3.166], [3.861, 6.219, 5.25], [7.812, 10.852, 0.594], [0.993, 1.957, 3.261], [9.716, 4.484, 10.534], [3.122, 0.548, 4.536], [9.326, 3.011, 4.081], [4.671, 10.481, 8.03], [10.207, 3.823, 7.796]], "Ta": [[3.631, 1.806, 0.077], [3.665, 3.833, 7.948], [10.576, 8.478, 7.666], [2.639, 4.773, 4.604], [6.265, 3.469, 2.24], [10.055, 3.729, 5.65]], "Ti": [[8.898, 7.067, 4.877], [6.866, 2.262, 7.411], [7.682, 2.245, 4.594], [8.539, 0.547, 2.066], [6.134, 10.206, 0.242], [2.821, 10.325, 8.113], [0.57, 2.127, 7.843], [0.688, 10.854, 10.091], [1.615, 10.707, 5.56], [0.393, 2.492, 1.635], [0.515, 9.844, 1.926], [9.978, 9.617, 4.359], [9.431, 5.121, 1.318], [5.312, 8.905, 8.52], [4.393, 10.223, 3.285]]}}, "run_times": ["melt and quench on the learned potential PET-MAD-S 1.6 (with VASP's single points, to correct its pressure), 6 runs (99 to 103 atoms): 8,231 to 14,584 s each on 4 vCPUs (AMD EPYC).", "r²SCAN+rVV10 relaxation in VASP, 6 runs (99 to 103 atoms): 879 to 3,944 s each on 16 vCPUs (AMD EPYC, Intel Xeon).", "r²SCAN response to a field in VASP, 4 runs (99 to 103 atoms): 1,158 to 2,937 s each on 16 vCPUs (AMD EPYC, Intel Xeon).", "r²SCAN response to a field in VASP (again, by damped steps, as the Born charges had missed their sum rule) (99 atoms): 3,376 s on 16 vCPUs (AMD EPYC).", "r²SCAN+rVV10 force constants in VASP, 4 runs (99 to 103 atoms): 1,302 to 1,564 s each on 16 vCPUs (AMD EPYC, Intel Xeon).", "r²SCAN+rVV10 elastic constants in VASP, 6 runs (99 to 103 atoms): 1,672 to 2,894 s each on 16 vCPUs (AMD EPYC, Intel Xeon).", "HSE06 levels in VASP, 4 runs (99 to 103 atoms): 210 to 535 s each on 16 vCPUs (AMD EPYC, Intel Xeon).", "r²SCAN optical spectrum in VASP, 4 runs (99 to 103 atoms): 688 to 1,228 s each on 16 vCPUs (AMD EPYC, Intel Xeon)."]}